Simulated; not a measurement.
{"formula": "BaPuO4(OH)·H2O", "space_group": "P-1", "property": "relaxed structure and formation energy", "method": {"name": "r²SCAN", "program": "dft", "known_error": "On compounds of Pa to Cm in our tests, with or without rVV10, it missed over 50 measured formation enthalpies by 0.07 to 0.08 eV per atom and 147 volumes by 2.2% on average."}, "notes": ["A learned potential took the relaxation's first steps, and DFT finished it. No distortion of lower symmetry was looked for, except any that an order of spins or orbitals brings, so the crystal may be unstable against one.", "The values with spin–orbit coupling rest on a further run, with no atom moved and the spins started along c. All the others leave it out. With Pa to Cm we haven't tested the coupling's effect on the formation energy against measurement, and it can differ much between functionals and between programs.", "The hull is built from a list of measured and predicted phases of these elements, in the same method. Most of those were relaxed by a learned potential and then loosely by DFT, which in a few left the potential's cell as it was.", "In our tests the cohesive energies of Th to Cm missed by up to 1 eV per atom.", "The density takes Pu's mass number as 244.", "The formation energy leaves out zero-point energy, which matters with so much hydrogen.", "A label such as Pu1 counts that element's sites, in the structure's order.", "The formation energy is relative to bcc Ba, distorted δ-Pu (not its usual form, antiferromagnetic in r²SCAN, unlike the real metal), O₂ molecules and H₂ molecules.", "Our list of phases has no other structure of this formula, so none was compared.", "A partly filled 5f shell has several states in r²SCAN, and a calculation can end in one that is up to 0.1 eV per atom above the lowest, with another gap and another ranking of the magnetic orders.", "The moments on plutonium are the spins alone, without the orbital moment, which opposes the spin and is usually as large or larger. The real moments on plutonium, and their order, may be quite different, or they may vanish.", "Plutonium has no stable isotope, so this crystal is radioactive.", "With spin–orbit coupling a gap in r²SCAN is usually too narrow, so it needn't be nearer the real one than the gap without.", "r²SCAN can choose the wrong magnetic order, or give one to a crystal that really has none."], "values": {"formation_energy_eV_per_atom": -2.073, "energy_above_hull_meV_per_atom": 6, "cohesive_energy_eV_per_atom": 4.74, "band_gap_eV": 2.19, "gap_is_direct": true, "least_direct_gap_eV": 2.19, "density_g_per_cm3": 5.6, "volume_Å3_per_atom": 12.95, "magnetic_order": "ferrimagnetic", "kind_of_order_is_decided_in_this_method": true, "net_moment_μB_per_formula_unit": 0.0, "formation_energy_with_spin_orbit_eV_per_atom": -2.118, "band_gap_with_spin_orbit_eV": 1.66, "dimensions_of_bonding": 3, "is_polar": false, "nearest_neighbours_Å": {"O–H": 0.97, "Pu–O": 1.86, "Ba–O": 2.65}, "neighbours": {"Ba": "9 O at 2.65 to 3.07 Å", "Pu1 and Pu2": "6 O (4 at 1.86 to 1.88 and 2 at 2.36 to 2.38 Å) [PuO₆ octahedron, uneven bonds, angles 86 to 94°]", "O1, O2, O3 and O6": "1 Pu at 1.86 to 1.88 Å and 2 Ba at 2.65 to 3.07 Å", "O4": "1 H at 0.97 Å and 2 Pu at 2.36 and 2.38 Å (Pu–O–Pu 125°)", "O5": "2 H at 0.97 and 0.98 Å (109° apart) and 1 Ba at 2.83 Å", "H1, H2 and H3": "1 O at 0.97 to 0.98 Å, facing 1 O at 1.89 to 1.96 Å (O–H···O 152 to 161°)"}, "shortest_distances_of_other_pairs_Å": {"Ba–Pu": 3.8, "Ba–Ba": 3.94}, "lowest_mixture_of_other_formulas": [{"formula": "BaPuO4", "space_group": "Pbcm", "share_of_atoms": 0.545, "formation_energy_eV_per_atom": -3.025, "structure_is_by_analogy": true}, {"formula": "H2O", "space_group": "Cmc2_1", "share_of_atoms": 0.409, "formation_energy_eV_per_atom": -1.045, "structure_is_from": "the Materials Project"}, {"formula": "O2", "space_group": "C2/m", "share_of_atoms": 0.045, "formation_energy_eV_per_atom": -0.028, "structure_is_from": "the Materials Project"}], "energy_above_that_mixture_meV_per_atom": 6}, "structure": {"cell": {"a": 6.743, "b": 6.986, "c": 7.397, "alpha": 89.56, "beta": 65.64, "gamma": 66.13}, "sites": [["Ba", "2i", 0.2092, 0.46, 0.1672], ["Pu", "1a", 0, 0, 0], ["Pu", "1h", 0.5, 0.5, 0.5], ["O", "2i", 0.0766, 0.2316, 0.9803], ["O", "2i", 0.2115, 0.4922, 0.5392], ["O", "2i", 0.2483, 0.8409, 0.0701], ["O", "2i", 0.2926, 0.8651, 0.6598], ["O", "2i", 0.3198, 0.082, 0.3267], ["O", "2i", 0.4656, 0.4348, 0.7522], ["H", "2i", 0.2635, 0.9539, 0.5628], ["H", "2i", 0.3451, 0.9638, 0.2378], ["H", "2i", 0.4774, 0.0626, 0.3149]], "relaxed_in": "r²SCAN", "before_relaxation": {"source": "a guess, made by putting other elements into another crystal's structure, and relaxing or resizing it with learned potentials", "space_group": "P-1", "cell": {"a": 6.853, "b": 7.027, "c": 7.375, "alpha": 89.6, "beta": 65.57, "gamma": 66.62}, "sites": [["Ba", "2i", 0.2026, 0.4661, 0.1687], ["Pu", "1a", 0, 0, 0], ["Pu", "1h", 0.5, 0.5, 0.5], ["O", "2i", 0.0789, 0.2302, 0.98], ["O", "2i", 0.2167, 0.486, 0.542], ["O", "2i", 0.2333, 0.8479, 0.0836], ["O", "2i", 0.2937, 0.8573, 0.6652], ["O", "2i", 0.3216, 0.088, 0.3255], ["O", "2i", 0.4696, 0.4347, 0.7534], ["H", "2i", 0.266, 0.9493, 0.5703], ["H", "2i", 0.3406, 0.9723, 0.2373], ["H", "2i", 0.478, 0.0715, 0.3079]]}}, "notes_on_the_results": {"notes": ["Through its 9 O, Ba shares a face with 1 Ba, edges with 2 Ba and 2 Pu, and corners with 4 Pu. Through its 6 O, each Pu shares edges with 2 Ba, and corners with 4 Ba and 2 Pu (Pu–O–Pu 125°).", "Its opposed Pu moments are equal, as in an antiferromagnet, and it counts as ferrimagnetic only because no symmetry relates their sites.", "The band gap is direct, at the zone-boundary point k = (0, 0.5, −0.5). Both edges of the gap belong to the spin of the positive moments. r²SCAN puts the filled 5f levels of plutonium too high and the empty ones too low, so the real gap may be much wider than r²SCAN's, as it was by 1.5 to 2 eV in our tests of three dioxides. Here k is in the reciprocal axes of the conventional cell."]}, "run_times": {"relaxation_and_ground_state": ["The learned potential PET-OMat, first guess at the structure, which DFT may not use (22 atoms): 14 s on 4 vCPUs (AMD EPYC).", "r²SCAN single point, 33 runs (spin-polarised): from 8 s (22 atoms, 48 k-points, light settings) to 2.0 min (44 atoms, 24 k-points, light settings) on 16 vCPUs, summing to 19 min.", "r²SCAN single point (22 atoms, 36 k-points, light settings): 30 s on 4 vCPUs (Intel Xeon).", "r²SCAN relaxation (22 atoms, 36 k-points, spin-polarised, 11 steps): 2.0 min on 16 vCPUs (Intel Xeon).", "r²SCAN single point with band energies, 3 runs (22 atoms, spin-polarised): from 14 s (3×3×3 k-mesh, bands at 16 k-points) to 47 s (150 k-points, bands at 126 k-points) on 16 vCPUs (AMD EPYC), summing to 99 s.", "r²SCAN+SOC single point with band energies, 2 runs (22 atoms, 3×3×3 k-mesh): 2.3 min (bands at 16 k-points) and 5.5 min (with a search for the band edges over many further k-points) on 16 vCPUs.", "Together these used 8.2 vCPU-hours."]}}